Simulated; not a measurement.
{"formula": "Tl2GaCrO6", "space_group": "C2/m", "property": "magnetic ground state among collinear orders", "method": {"name": "r²SCAN", "program": "dft", "known_error": "On oxides and halides that come out as metals without a U in our tests, it told rightly whether a magnet has a net moment or is an antiferromagnet in 25 of 44, and gave moments to 32 of 38 that have no magnetic order. Its competing phases and elements may have used any of our builds. Put on one zero, their energies agreed within 0.13 meV per atom in nine of ten, but about one magnetic run in fifty ended in another state."}, "notes": ["The moments are spins alone, and a site's is that within a sphere whose radius is about 0.4 of its atom's shortest bond.", "The values with spin–orbit coupling rest on a further run, with no atom moved and the spins started along c. All the others leave it out.", "Plain r²SCAN's moments in the antiferromagnetic metals that we tested were about right where the measured ones are large, but 1 to 2 μB too high where those are about 2 μB or less. Plain r²SCAN also gives moments, small or large, to many metals that have no magnetic order.", "Without a U, r²SCAN can turn an insulating oxide or halide with moments into a metal."], "caution": "Some of these results are doubtful; see the notes after them.", "structure": {"cell": {"a": 9.372, "b": 5.448, "c": 5.291, "beta": 124.08}, "sites": [["Tl", "4i", 0.2501, 0, 0.7714], ["Ga", "2a", 0, 0, 0], ["Cr", "2d", 0, 0.5, 0.5], ["O", "4i", 0.2522, 0, 0.3736], ["O", "8j", 0.0661, 0.2496, 0.817]], "relaxed_in": "r²SCAN", "starting_structure": "a calculated one from the Alexandria database"}, "values": {"magnetic_order": "antiferromagnetic", "kind_of_order_is_decided_in_this_method": true, "net_moment_μB_per_formula_unit": 0.0, "site_moments_μB": {"Cr": [2.37, -2.37]}, "with_spin_orbit": {"sizes_of_spin_moments_μB": {"Cr": 2.37}}, "without_it_on_the_same_k_points": {"sizes_of_spin_moments_μB": {"Cr": 2.36}}, "list_of_orders": [{"order": "the ground state's order (spins opposed in all of the Cr–Cr pairs at 5.29 Å, half at 5.42 Å and 2/3 at 5.44 Å)", "energy_meV_per_magnetic_atom": -10.9}, {"order": "spins opposed in all of the Cr–Cr pairs at 5.29 Å, none at 5.42 Å and 2/3 at 5.44 Å", "energy_meV_per_magnetic_atom": -9.3}, {"order": "spins opposed in none of the Cr–Cr pairs at 5.29 Å, all at 5.42 Å and 2/3 at 5.44 Å", "energy_meV_per_magnetic_atom": -7.5}, {"order": "spins opposed in none of the Cr–Cr pairs at 5.29 Å, half at 5.42 Å and 2/3 at 5.44 Å", "energy_meV_per_magnetic_atom": -6.8}, {"order": "parallel spins", "energy_meV_per_magnetic_atom": 0}]}, "ground_state": {"method": "r²SCAN", "program": "dft", "energy_above_hull_meV_per_atom": 131}, "notes_on_the_results": {"notes": ["By their coarse meshes of k-points, the list's energies can be several meV off.", "Spins are opposed in all of the Cr–Cr pairs at 5.29 Å and in half at 5.42 Å. The spins form alternating (1 1 −1) layers, 3.8 Å apart.", "This is the lowest state found from seven collinear starts. The list's distances and energies, per Cr, are from rougher runs with fewer k-points, on the structure relaxed from parallel spins. With the full k-points, and relaxed only where that promised a gain, this state lies 12.0 meV per Cr below parallel spins. Relaxing this order promised next to no gain, so its structure is the one to which the parallel start relaxed. The list leaves out further states, from −5.1 up."]}}